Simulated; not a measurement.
{"formula": "K4NaCd3F12", "space_group": "Im-3m", "property": "magnetic ordering temperature, exchange couplings and magnons", "method": {"name": "r²SCAN linear response, with a classical Monte Carlo", "program": "The DFT code and UppASD 6.0.2"}, "notes": ["These values belong to the calculated collinear order, which may well not be the real one, and another order would have others.", "The spins are turned slightly, with all the electrons free to relax, and the energy is mapped on E = −Σ J e·e over pairs of unit vectors, so a positive J favours parallel spins.", "The Curie–Weiss temperature is much rougher than an ordering temperature, and can have the wrong sign where couplings compete.", "A coupling's neighbours are the number of such pairs that an atom of its first site has, on average.", "An element's sites are numbered as they come in the structure.", "The remaining notes are on the crystal's structure and ground state.", "Without a U, r²SCAN can turn an insulating oxide or halide with moments into a metal.", "r²SCAN can give a metal moments that are too large, or that the real one lacks, and can choose the wrong order."], "caution": "Some of these results are doubtful; see the notes after them.", "values": {"curie_temperature_K": 68, "mean_field_temperature_K": 125, "curie_weiss_temperature_K": 123, "model_keeps_the_order": true, "magnon_bandwidth_meV": 1170, "mean_spins_with_what_they_induce_μB": {"Cd": 0.13, "F1": 0.04, "F2": 0.06}, "chief_couplings": [{"pair": "Cd–F2", "distance_Å": 2.12, "neighbours": 2, "J_meV": 11.4}, {"pair": "Cd–F1", "distance_Å": 2.17, "neighbours": 4, "J_meV": 4.4}, {"pair": "Cd–F1", "distance_Å": 6.51, "neighbours": 4, "J_meV": 0.9}, {"pair": "Cd–F1", "distance_Å": 6.51, "neighbours": 16, "J_meV": 0.0}, {"pair": "F1–F2", "distance_Å": 3.03, "neighbours": 4, "J_meV": 0.8}, {"pair": "F1–F1", "distance_Å": 3.07, "neighbours": 4, "J_meV": -0.46}, {"pair": "F1–F1", "distance_Å": 4.34, "neighbours": 2, "J_meV": 2.2}, {"pair": "F2–F2", "distance_Å": 3.15, "neighbours": 4, "J_meV": 0.27}, {"pair": "F2–F2", "distance_Å": 4.24, "neighbours": 1, "J_meV": 5.7}, {"pair": "Cd–Cd", "distance_Å": 4.34, "neighbours": 4, "J_meV": 2.4}]}, "structure": {"cell": {"a": 8.685}, "sites": [["K", "8c", 0.25, 0.25, 0.25], ["Na", "2a", 0, 0, 0], ["Cd", "6b", 0, 0.5, 0.5], ["F", "12d", 0.25, 0, 0.5], ["F", "12e", 0.2561, 0, 0]], "relaxed_in": "r²SCAN", "starting_structure": "a calculated one from the Alexandria database"}, "ground_state": {"method": "r²SCAN", "program": "dft", "energy_above_hull_meV_per_atom": 20, "magnetic_order": "ferromagnetic"}, "notes_on_the_results": {"notes": ["No d or f shell in it has a moment of over 0.25 μB, so the model takes the atoms with the largest moments for its spins. Such moments needn't act as rigid spins, so its temperatures may be far off.", "An oxide or a halide without a gap is often a false metal, whose couplings can be far from the real crystal's.", "In this calculation it is a metal.", "All of one atom's couplings add up to: Cd +55.4, F1 +16.2, F2 +23.6 meV. The model fades them out between 12 and 24 Å, and each sum is of the faded ones, though the chief couplings are given whole.", "In the model this order is stable against every small turn, so no spiral, canting or other order lies lower.", "Moments this small change their size as they turn, which the model leaves out, so the temperatures may be wrong by a factor of two or more.", "The magnons are from linear spin-wave theory without anisotropy, and the stiffness D of ħω = Dq² is 893 meV Å². That is an exchange stiffness A of 1.1 pJ/m. But the long waves depend too much on distant couplings for that to be given as a value. The higher magnons would be broadened by the electrons' spin flips. The model holds these small moments at a fixed size, so its magnons may be far off.", "The response is on a k-mesh of 343 points, with a smearing of 0.1 eV.", "A metal's distant couplings converge slowly. In our test on 142 metals of up to 16 atoms, by the force theorem, a k-mesh 1.5 times as fine, with the couplings faded out by 36 Å, changed the mean-field temperature by a median 1%. It changed those stiffnesses and magnon speeds that we would give as values by a median 3%, and one in ten by over 14%, and it reversed the order's stability against small turns in 9 of the metals.", "The remaining notes are on the crystal's structure and ground state.", "The ground state's Fermi level lies about 0.1 eV below a gap of about 4.7 eV, with 1 hole between them for every 20 atoms. A functional without exact exchange, or a high symmetry, can spread out a carrier that the real crystal traps."]}, "run_times": {"this_property": ["r²SCAN single point (20 atoms, 4×4×4 k-mesh, spin-polarised, light settings): 19 s on 4 vCPUs (Intel Xeon).", "r²SCAN single point with exchange couplings (20 atoms, 7×7×7 k-mesh, spin-polarised): 8.4 min on 16 vCPUs (Intel Xeon).", "UppASD, classical Heisenberg Monte Carlo temperature scan with the model's ground state and spin waves (15 spins and 20,142 couplings per cell, supercells of some thousands of spins): 11 min on 2 vCPUs (AMD EPYC).", "Together these used 2.6 vCPU-hours."]}}